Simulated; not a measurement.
{"formula": "C34H30N4S2", "space_group": "P-1", "property": "effective masses", "method": {"name": "r²SCAN+rVV10 without spin–orbit coupling or phonons, as the bare bands' conductivity masses, averaged over each edge's carriers at 300 K", "program": "The DFT code and BoltzTraP2 26.3.1"}, "notes": ["A carrier's mass is the harmonic mean over directions.", "The distance to the next band is the least at one k-point, among the states within 0.1 eV of the edge.", "Values are capped at 50 mₑ. A heavier mass is only rough, and the interpolation's noise can make it far too light.", "Coordinates of k are in the reciprocal axes of the conventional cell."], "caution": "Some of these results are doubtful; see the notes after them.", "structure": {"cell": {"a": 4.51, "b": 9.098, "c": 16.825, "alpha": 74.85, "beta": 89.22, "gamma": 89.68}, "sites": [["C", "2i", 0.0061, 0.4064, 0.1612], ["C", "2i", 0.0625, 0.9309, 0.7851], ["C", "2i", 0.1024, 0.5519, 0.1196], ["C", "2i", 0.1316, 0.1429, 0.1499], ["C", "2i", 0.1573, 0.2988, 0.1252], ["C", "2i", 0.2044, 0.5927, 0.7754], ["C", "2i", 0.2651, 0.4478, 0.7698], ["C", "2i", 0.2738, 0.3658, 0.6379], ["C", "2i", 0.2925, 0.0415, 0.1144], ["C", "2i", 0.2826, 0.2627, 0.5124], ["C", "2i", 0.2764, 0.1599, 0.3865], ["C", "2i", 0.3127, 0.5446, 0.0549], ["C", "2i", 0.3481, 0.3883, 0.0578], ["C", "2i", 0.4533, 0.3967, 0.7085], ["C", "2i", 0.4656, 0.3068, 0.5778], ["C", "2i", 0.4673, 0.2075, 0.4494], ["C", "2i", 0.4644, 0.658, 0.9975], ["H", "2i", 0.102, 0.2818, 0.6638], ["H", "2i", 0.1123, 0.0747, 0.4168], ["H", "2i", 0.1258, 0.1731, 0.5428], ["H", "2i", 0.1459, 0.3599, 0.4803], ["H", "2i", 0.1585, 0.4702, 0.6054], ["H", "2i", 0.1528, 0.2571, 0.3494], ["H", "2i", 0.3093, 0.692, 0.7354], ["H", "2i", 0.4082, 0.1103, 0.3451], ["H", "2i", 0.3699, 0.6069, 0.4515], ["H", "2i", 0.3936, 0.888, 0.5184], ["H", "2i", 0.3782, 0.5162, 0.3158], ["H", "2i", 0.378, 0.7028, 0.5819], ["H", "2i", 0.4381, 0.7761, 0.998], ["H", "2i", 0.4093, 0.793, 0.388], ["H", "2i", 0.4281, 0.7078, 0.2611], ["N", "2i", 0.2219, 0.9953, 0.7333], ["N", "2i", 0.4171, 0.9511, 0.0893], ["S", "2i", 0.0643, 0.3126, 0.8432]], "relaxed_in": "r²SCAN+rVV10", "starting_structure": "a measured one from the Crystallography Open Database"}, "values": {"electron_mass_mₑ": 2.8, "electron_masses_by_direction_mₑ": {"at 12° from the normal to the bc plane": 1.1, "at 12° from b": 4.9, "normal to the ab plane": "over 50"}, "electron_density_of_states_mass_mₑ": 3.1, "effective_density_of_conduction_states_at_300_K_per_cm3": 1.3e+20, "conduction_bottom_at": "zone-boundary point k = (0, 0.5, 0.5)", "distance_to_the_next_conduction_band_eV": 0.97, "hole_mass_mₑ": 5.5, "hole_masses_by_direction_mₑ": {"along a": 1.8, "at 2° from b": "over 50", "at 2° from the normal to the ab plane": "over 50"}, "hole_density_of_states_mass_mₑ": 6.1, "effective_density_of_valence_states_at_300_K_per_cm3": 3.8e+20, "valence_top_at": "zone-boundary point k = (0.5, 0.5, 0)", "distance_to_the_next_valence_band_eV": 0.78}, "ground_state": {"method": "r²SCAN+rVV10", "program": "dft", "energy_above_hull_meV_per_atom": 220, "magnetic_order": "none"}, "notes_on_the_results": {"notes": ["Electrons, whose edge lies at the zone-boundary point k = (0, 0.5, 0.5): 1.15 mₑ at 12° from the normal to the bc plane, 4.94 at 12° from b and 43000 normal to the ab plane, with a harmonic mean of 2.80. Their density-of-states mass, with all bands and valleys, is 3.06 mₑ. At the edge's own wavevector, the next band lies 1.01 eV higher. Among the states within 0.1 eV of the edge, that vertical distance falls to about 0.97 eV.", "Holes, whose edge lies at the zone-boundary point k = (0.5, 0.5, 0): 1.84 mₑ along a, 570 at 2° from b and 5900 at 2° from the normal to the ab plane, with a harmonic mean of 5.51. Their density-of-states mass, with all bands and valleys, is 6.10 mₑ. At the edge's own wavevector, the next band lies 0.80 eV lower. Among the states within 0.1 eV of the edge, that vertical distance falls to about 0.78 eV.", "HSE06 puts the conduction bottom at zone-boundary point k = (0, 0.5, 0), so the electrons' masses may differ from these.", "The gap of these bands, 0.30 eV, is well under HSE06's with spin–orbit coupling, 0.81, so their edges may be other states than the real ones, or have other shapes.", "The remaining notes are on the crystal's structure and ground state.", "The crystal's relaxation moved far from the starting structure.", "Its volume ends 8% smaller than in the measured structure from which it began. The calculation leaves out thermal and zero-point expansion.", "In r²SCAN+rVV10, a gap as narrow as this crystal's is often half the real one, or less."], "on_the_method": {"known_error": "We have no test on crystals of molecules or on bands as narrow as its holes', whose masses depend strongly on the functional, and whose real carriers often hop as small polarons."}}, "run_times": {"this_property": ["r²SCAN+rVV10 single point with band energies, 6 runs (70 atoms, 36 k-points): from 16 s (bands at 1 k-point) to 51 s (bands at 206 k-points) on 16 vCPUs (AMD EPYC), summing to 3.8 min.", "BoltzTraP2, band interpolation and Boltzmann transport (70 atoms, 2 bands, 468 irreducible k-points): 4 s on 4 vCPUs (AMD EPYC).", "Together these used 61 vCPU-minutes."]}}